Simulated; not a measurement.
{"formula": "Cu5AgZn2", "space_group": "Amm2", "property": "plasma frequency and Fermi velocity", "method": {"name": "r²SCAN", "program": "The DFT code and BoltzTraP2 26.3.1", "known_error": "In our tests on 28 metals, its plasma frequencies missed the measured ones by 13% in the median and were mostly too high, most of all in the magnets Fe and FeSn, at 1.7 and 2.6 times the measured."}, "notes": ["BoltzTraP2 interpolated the bands from 13753 irreducible k-points. The sums over the Fermi surface are at 300 K, without spin–orbit coupling. The plasma frequency is Drude's, unscreened. All electrons are taken to have one mean free path λ, which isn't calculated. Correlations that make electrons heavier are left out."], "structure": {"cell": {"a": 4.256, "b": 5.232, "c": 9.117}, "sites": [["Cu", "2a", 0, 0, 0], ["Cu", "4d", 0, 0.2431, 0.2554], ["Cu", "4e", 0.5, 0.2465, 0.9173], ["Ag", "2b", 0.5, 0, 0.6678], ["Zn", "2a", 0, 0, 0.4948], ["Zn", "2b", 0.5, 0, 0.1671]], "relaxed_in": "r²SCAN", "starting_structure": "a calculated one from the Open Quantum Materials Database"}, "values": {"plasma_frequency_eV": 8.06, "rms_fermi_velocity_1e5_m_per_s": 10.9, "resistivity_times_mean_free_path_1e-16_ohm_m2": 8.67, "lowest_plasma_frequency_eV": 7.4, "highest_plasma_frequency_eV": 9.1, "resistivity_times_mean_free_path_along_best_axis_1e-16_ohm_m2": 6.95, "resistivity_times_mean_free_path_along_worst_axis_1e-16_ohm_m2": 10.0}, "ground_state": {"method": "r²SCAN", "program": "dft", "energy_above_hull_meV_per_atom": 54, "magnetic_order": "none"}, "notes_on_the_results": {"notes": ["The plasma frequency is 9.10 eV along a, 7.58 along b and 7.40 along c, with a root mean square of 8.06. On their own k-mesh, these sums have 0.27 states per eV and atom at the Fermi level.", "The resistivity times λ is 6.95 × 10⁻¹⁶ Ω m² along a, 9.73 along b and 10.0 along c, with a harmonic mean of 8.67."]}, "run_times": {"this_property": ["r²SCAN single point with band energies (8 atoms, 504 k-points, bands at 138 k-points): 31 s on 4 vCPUs (AMD EPYC).", "r²SCAN single point with band energies, 27 runs (8 atoms, 504 k-points): from 15 s (bands at 345 k-points) to 51 s (bands at 1,146 k-points) on 16 vCPUs (AMD EPYC), summing to 16 min.", "BoltzTraP2, band interpolation and Boltzmann transport, 4 runs (8 atoms, 5 bands): from 10 s (345 irreducible k-points) to 61 s (2,288 irreducible k-points) on 4 vCPUs (AMD EPYC), summing to 1.9 min.", "BoltzTraP2, band interpolation and Boltzmann transport, 2 runs (8 atoms, 5 bands): 2.2 min (6,336 irreducible k-points) and 13 min (13,753 irreducible k-points) on 32 vCPUs (AMD EPYC).", "Together these used 12 vCPU-hours."]}}